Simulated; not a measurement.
{"formula": "Mg5Ga", "space_group": "P-6m2", "property": "Bader charges", "method": {"name": "r²SCAN, with Bader's analysis of the density", "program": "our DFT code", "known_error": "In our tests on over 100 crystals, our DFT code's and VASP's mean charges of an element differed by 0.01 e in the median, and by about 0.3 e at most, in perchlorates, where our DFT code's match a calculation with all the electrons."}, "notes": ["A Bader charge is not an oxidation state: in a salt it's usually smaller, and in an alloy it also counts how the atoms share the space.", "Our own script averages the atoms' charges, and gives any maximum of the density on a bond between two like atoms of a non-metal or metalloid to those atoms.", "Electrons between the atoms, as in an electride, count as an atom's unless the density has a maximum there."], "caution": "Some of these results are doubtful; see the notes after them.", "structure": {"cell": {"a": 3.187, "c": 14.663}, "sites": [["Mg", "1a", 0, 0, 0], ["Mg", "2g", 0, 0, 0.3496], ["Mg", "2h", "1/3", "2/3", 0.1749], ["Ga", "1d", "1/3", "2/3", 0.5]], "relaxed_in": "r²SCAN", "starting_structure": "a calculated one from the Alexandria database"}, "values": {"mean_charges_e": {"Mg": null, "Ga": -1.86}, "mean_basin_volumes_Å3": {"Mg": 16.9, "Ga": 35.4}, "electrons_outside_the_atoms_per_formula_unit": null}, "ground_state": {"method": "r²SCAN", "program": "our DFT code", "energy_above_hull_meV_per_atom": 64, "magnetic_order": "none"}, "notes_on_the_results": {"notes": ["The density has maxima away from the nuclei, whose 0.93 electrons per formula unit belong to no atom.", "Some are so faint that a small change of the density could remove them. Mg has +0.56 e with them and about +0.37 without, so its charge is not settled.", "The basins leave out 7% of the cell, where the density is under 0.001 electrons per bohr³ or belongs to no atom.", "The remaining notes are on the crystal's structure and ground state.", "Another structure of this formula, one from the Materials Project in space group Cm, lies 13 meV per atom below the crystal."]}, "run_times": {"this_property": ["Our DFT code, r²SCAN single point with Bader charges (6 atoms, 1,024 k-points): 46 s on 4 vCPUs (Intel Xeon)."]}}